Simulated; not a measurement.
{"formula": "C12H14N2", "space_group": "P2_1", "property": "electric field gradients and quadrupole couplings", "method": {"name": "r²SCAN+rVV10", "program": "dft", "known_error": "In our tests on 74 crystals, 83 quadrupole couplings of various elements lay typically 10% from the measured ones, and within 25% four times in five, though small ones can be far off."}, "notes": ["The gradients are for atoms at rest. Vzz is the tensor's principal value of largest size. A coupling is the size of eQVzz/h, for the isotope's tabulated quadrupole moment Q (Stone, IAEA, INDC(NDS)-0833, 2021). A site's number counts its element's sites in the structure's order.", "Our tests had no ²H, and no ¹⁴N in a molecule. Where water or a CH₃, NH₃ or NH₄ group turns, a measured coupling is an average, and can be far smaller.", "The remaining notes are on the crystal's structure and ground state.", "In a crystal of molecules, the gap in r²SCAN+rVV10 was typically 35 to 45% narrower than by G₀W₀ in our tests."], "caution": "Some of these results are doubtful; see the notes after them.", "values": {"sites": {"C1": {"Vzz_1e21_V_per_m2": 0.64, "asymmetry": 0.58}, "C2": {"Vzz_1e21_V_per_m2": 1.68, "asymmetry": 0.93}, "C3": {"Vzz_1e21_V_per_m2": 3.03, "asymmetry": 0.14}, "C4": {"Vzz_1e21_V_per_m2": 2.66, "asymmetry": 0.25}, "C5": {"Vzz_1e21_V_per_m2": 0.76, "asymmetry": 0.68}, "C6": {"Vzz_1e21_V_per_m2": -2.21, "asymmetry": 0.23}, "C7": {"Vzz_1e21_V_per_m2": 2.93, "asymmetry": 0.08}, "C8": {"Vzz_1e21_V_per_m2": 3.02, "asymmetry": 0.32}, "C9": {"Vzz_1e21_V_per_m2": -0.84, "asymmetry": 0.74}, "C10": {"Vzz_1e21_V_per_m2": 2.65, "asymmetry": 0.22}, "C11": {"Vzz_1e21_V_per_m2": 0.93, "asymmetry": 0.3}, "C12": {"Vzz_1e21_V_per_m2": 2.95, "asymmetry": 0.18}, "H1": {"Vzz_1e21_V_per_m2": 2.87, "asymmetry": 0.06, "isotope": "2H", "quadrupole_coupling_size_MHz": 0.198, "highest_NQR_line_MHz": 0.152}, "H2": {"Vzz_1e21_V_per_m2": 2.87, "asymmetry": 0.07, "isotope": "2H", "quadrupole_coupling_size_MHz": 0.198, "highest_NQR_line_MHz": 0.152}, "H3": {"Vzz_1e21_V_per_m2": 2.76, "asymmetry": 0.04, "isotope": "2H", "quadrupole_coupling_size_MHz": 0.191, "highest_NQR_line_MHz": 0.145}, "H4": {"Vzz_1e21_V_per_m2": 2.59, "asymmetry": 0.19, "isotope": "2H", "quadrupole_coupling_size_MHz": 0.179, "highest_NQR_line_MHz": 0.143}, "H5": {"Vzz_1e21_V_per_m2": 2.83, "asymmetry": 0.03, "isotope": "2H", "quadrupole_coupling_size_MHz": 0.195, "highest_NQR_line_MHz": 0.148}, "H6": {"Vzz_1e21_V_per_m2": 2.79, "asymmetry": 0.03, "isotope": "2H", "quadrupole_coupling_size_MHz": 0.193, "highest_NQR_line_MHz": 0.146}, "H7": {"Vzz_1e21_V_per_m2": 2.85, "asymmetry": 0.07, "isotope": "2H", "quadrupole_coupling_size_MHz": 0.197, "highest_NQR_line_MHz": 0.151}, "H8": {"Vzz_1e21_V_per_m2": 2.89, "asymmetry": 0.06, "isotope": "2H", "quadrupole_coupling_size_MHz": 0.2, "highest_NQR_line_MHz": 0.153}, "H9": {"Vzz_1e21_V_per_m2": 2.87, "asymmetry": 0.05, "isotope": "2H", "quadrupole_coupling_size_MHz": 0.199, "highest_NQR_line_MHz": 0.151}, "H10": {"Vzz_1e21_V_per_m2": 2.69, "asymmetry": 0.02, "isotope": "2H", "quadrupole_coupling_size_MHz": 0.186, "highest_NQR_line_MHz": 0.141}, "H11": {"Vzz_1e21_V_per_m2": 2.7, "asymmetry": 0.03, "isotope": "2H", "quadrupole_coupling_size_MHz": 0.187, "highest_NQR_line_MHz": 0.142}, "H12": {"Vzz_1e21_V_per_m2": 2.78, "asymmetry": 0.04, "isotope": "2H", "quadrupole_coupling_size_MHz": 0.192, "highest_NQR_line_MHz": 0.146}, "H13": {"Vzz_1e21_V_per_m2": 2.69, "asymmetry": 0.03, "isotope": "2H", "quadrupole_coupling_size_MHz": 0.186, "highest_NQR_line_MHz": 0.141}, "H14": {"Vzz_1e21_V_per_m2": 2.81, "asymmetry": 0.04, "isotope": "2H", "quadrupole_coupling_size_MHz": 0.194, "highest_NQR_line_MHz": 0.148}, "N1": {"Vzz_1e21_V_per_m2": 7.89, "asymmetry": 0.84, "Vzz_axis": "at 55° to its shortest bond (to C)", "isotope": "14N", "quadrupole_coupling_size_MHz": 3.9, "highest_NQR_line_MHz": 3.74}, "N2": {"Vzz_1e21_V_per_m2": -5.8, "asymmetry": 0.96, "Vzz_axis": "at 90° to the line to its nearest atom, an H", "isotope": "14N", "quadrupole_coupling_size_MHz": 2.87, "highest_NQR_line_MHz": 2.84}}}, "structure": {"cell": {"a": 6.186, "b": 5.281, "c": 15.204, "beta": 98.57}, "sites": [["C", "2a", 0.0522, -0.0181, 0.2061], ["C", "2a", 0.0606, 0.6974, 0.8444], ["C", "2a", 0.1532, 0.1811, 0.5671], ["C", "2a", 0.1746, 0, 0.6341], ["C", "2a", 0.2545, 0.8199, 0.8301], ["C", "2a", 0.2888, 0.0059, 0.8953], ["C", "2a", 0.3333, 0.3245, 0.5523], ["C", "2a", 0.3759, 0.9589, 0.6874], ["C", "2a", 0.3972, 0.7651, 0.7612], ["C", "2a", 0.4449, 0.603, 0.3282], ["C", "2a", 0.4697, 0.1902, 0.9168], ["C", "2a", 0.4658, 0.7851, 0.3952], ["H", "2a", -0.0036, 0.211, 0.526], ["H", "2a", 0.0336, 0.8888, 0.6457], ["H", "2a", 0.0641, 0.3396, 0.7778], ["H", "2a", 0.0966, 0.098, 0.9965], ["H", "2a", 0.1656, 0.8907, 0.1676], ["H", "2a", 0.1462, 0.0447, 0.269], ["H", "2a", 0.288, 0.5726, 0.2869], ["H", "2a", 0.3185, 0.4655, 0.5001], ["H", "2a", 0.3256, 0.8971, 0.4068], ["H", "2a", 0.3575, 0.5775, 0.7324], ["H", "2a", 0.3742, 0.601, 0.0902], ["H", "2a", 0.449, 0.3557, 0.8732], ["H", "2a", 0.4318, 0.2581, 0.2073], ["H", "2a", 0.4786, 0.2563, 0.9852], ["N", "2a", 0.0192, 0.3007, 0.0866], ["N", "2a", 0.1227, 0.9878, 0.9429]], "relaxed_in": "r²SCAN+rVV10", "starting_structure": "a measured one from the Crystallography Open Database"}, "ground_state": {"method": "r²SCAN+rVV10", "program": "dft", "energy_above_hull_meV_per_atom": 142, "magnetic_order": "none"}, "notes_on_the_results": {"notes": ["By Löwdin's projections, N1's p orbital along the axis of Vzz holds 1.00 electrons, and the two across it 1.42 each on average; N2's p orbital along the axis of Vzz holds 1.51 electrons, and the two across it 1.19 each on average. These counts move charge from anions to cations, so they compare only between sites with like neighbours, and to about 0.03 electron. In our tests such counts followed large changes of a gradient, but not always those of about 10%.", "Where the asymmetry is near 1, Vzz's sign and axis say little.", "The remaining notes are on the crystal's structure and ground state.", "Its volume ends 6% smaller than in the measured structure from which it began. The calculation leaves out thermal and zero-point expansion."]}, "run_times": {"this_property": ["r²SCAN+rVV10 single point with electric field gradients (56 atoms, 80 k-points): 18 s on 16 vCPUs (AMD EPYC).", "r²SCAN+rVV10 single point (56 atoms, 80 k-points): 32 s on 16 vCPUs (AMD EPYC).", "Together these used 13 vCPU-minutes."]}}